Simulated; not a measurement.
{"material": "amorphous Hf₄₇Ti₂₉Lu₂₄ oxide", "nominal_atomic_percent": {"Hf": 16.32, "Lu": 8.33, "O": 65.28, "Ti": 10.07}, "how_its_cells_were_made": "The learned potential PET-MAD-S 1.6 cooled 6 melts of about 98 atoms (starting temperature 4400 to 4500 K) at 97 to 98 K/ps, with its pressure corrected to DFT's, to 45% of their starting temperature, and then to 300 K in a few ps. VASP, in r²SCAN+rVV10 without spin, then relaxed each glass's atoms and volume at 0 K. Springs kept the hot anions from pairing. So fast a quench leaves more disorder than a real glass has, and the composition may really crystallise or unmix.", "cell": "Number 5 of 5. One cell's values scatter about the glass's.", "atoms_in_the_cell": {"Hf": 16, "Lu": 8, "O": 64, "Ti": 10}, "structure": {"method": "A learned potential's quench, last relaxed in r²SCAN+rVV10 by our DFT code.", "cubic_cell_side_angstrom": 10.605, "positions_angstrom": {"Hf": [[5.0, 9.43, 3.95], [1.04, 1.86, 6.75], [9.7, 2.17, 2.65], [9.77, 10.12, 9.29], [6.59, 5.31, 7.61], [1.23, 10.48, 3.54], [7.33, 7.17, 4.35], [0.51, 7.49, 0.89], [8.37, 9.8, 2.13], [9.12, 10.29, 6.05], [9.0, 4.62, 0.04], [4.06, 2.08, 1.87], [3.62, 1.08, 8.87], [3.39, 4.03, 7.68], [5.89, 9.2, 7.61], [5.03, 9.55, 0.39]], "Lu": [[1.8, 9.15, 6.28], [9.08, 4.68, 5.43], [0.45, 5.1, 8.12], [4.25, 1.42, 5.59], [3.5, 6.72, 9.18], [1.9, 3.92, 3.98], [1.41, 3.09, 10.5], [7.24, 7.33, 10.25]], "O": [[8.98, 8.17, 9.39], [3.45, 2.27, 10.53], [5.52, 3.4, 2.4], [1.47, 9.07, 2.0], [6.92, 8.86, 3.35], [3.04, 10.22, 4.59], [2.46, 3.09, 5.98], [3.73, 2.75, 3.87], [7.68, 5.35, 9.29], [0.5, 0.3, 5.54], [6.36, 5.47, 3.42], [2.42, 0.87, 2.05], [10.4, 9.0, 7.35], [3.14, 10.11, 10.22], [4.57, 2.35, 7.62], [0.69, 9.01, 10.13], [5.18, 7.98, 9.74], [0.73, 2.14, 3.8], [5.44, 10.2, 6.01], [6.92, 9.11, 0.8], [8.59, 0.23, 0.15], [8.5, 3.09, 4.01], [5.57, 0.79, 3.71], [9.2, 6.46, 4.01], [10.27, 0.27, 2.23], [1.98, 2.52, 8.42], [7.56, 1.97, 9.14], [2.59, 3.93, 1.71], [9.46, 8.21, 1.74], [6.9, 7.36, 7.9], [7.93, 9.82, 7.81], [0.36, 8.75, 4.48], [2.62, 0.36, 7.22], [5.53, 1.0, 0.8], [5.99, 2.87, 5.13], [0.6, 5.28, 5.03], [7.41, 3.44, 0.72], [8.24, 8.42, 5.76], [2.29, 7.38, 5.05], [7.84, 5.94, 1.22], [4.85, 5.16, 8.6], [4.34, 9.07, 2.15], [8.53, 0.12, 4.14], [2.55, 6.92, 0.51], [10.26, 3.47, 1.31], [3.88, 8.05, 7.27], [10.34, 3.38, 6.72], [5.29, 10.51, 8.93], [3.59, 5.45, 3.62], [4.63, 4.97, 6.01], [7.8, 3.81, 7.08], [0.66, 0.94, 10.25], [2.46, 5.88, 7.22], [10.0, 0.95, 7.8], [8.02, 1.42, 6.15], [9.59, 6.23, 7.15], [7.25, 5.83, 5.8], [7.8, 1.35, 2.21], [2.29, 4.76, 9.37], [4.87, 5.69, 0.99], [10.5, 5.95, 10.25], [9.9, 3.52, 9.19], [5.22, 7.62, 4.96], [1.16, 6.27, 2.54]], "Ti": [[7.28, 1.63, 4.37], [5.1, 4.19, 4.22], [8.83, 7.82, 7.53], [6.37, 4.88, 1.66], [7.24, 1.6, 0.35], [0.44, 6.88, 4.12], [8.69, 2.46, 7.85], [3.16, 5.7, 1.79], [3.73, 6.74, 5.85], [1.64, 10.34, 0.62]]}}, "density": {"method": "The volume that VASP's r²SCAN+rVV10 gave after the learned potential's quench.", "known_error": "It was 4% from the measured density (root mean square) in 45 oxide glasses and dense films.", "g_per_cm3": 8.02}, "thermal_conductivity": {"method": "Calculated by the harmonic theory of Allen and Feldman, in r²SCAN+rVV10 without spin, by our plane-wave PAW DFT code. That relaxed the cell's atoms again at its volume, to 0.003 eV/Å, and found its force constants by perturbation theory, at 500 eV and Γ. They were interpolated to 4×4×4 wavevectors, with the long-ranged forces of the Born charges. A mode's diffusivity sums its couplings to the others by the heat flux, and we gave that sum's delta function a Gaussian's standard deviation of 1.2 meV, which is four spacings of the lower half of the modes. The modes have Bose–Einstein statistics, and the structure is frozen at every temperature. Anharmonicity, the long free paths of sound waves, any electrons' heat and a film's interfaces are left out.", "known_error": "It usually reads low, and it failed its check on films. For about 55 bulk oxide glasses at room temperature, it gave a median 0.8 of the measured value, and 0.65 to 1.1 for eight in ten. About a quarter of those were measured as diffusivities, which we multiplied by our own heat capacities. For 19 oxide and nitride films the median was 0.8 too, but that range was 0.5 to 1.6, and it predicted the changes between one laboratory's films no better than assuming none. In–Zn and In–Ga–Zn oxides read 0.45 to 0.75, and no oxide of Hf or Zr could be checked. Other temperatures are nearly unchecked, and the cold values can be much lower still, as Si₃N₄'s was at 100 K.", "cautions": ["Some of these results are doubtful; see the notes after them."], "at_300_k_w_per_m_k": 0.819, "along_x_y_and_z_at_300_k_w_per_m_k": [0.795, 0.794, 0.869], "by_temperature_w_per_m_k": {"100 K": 0.389, "150 K": 0.545, "200 K": 0.666, "250 K": 0.755, "300 K": 0.819, "400 K": 0.901, "500 K": 0.947, "600 K": 0.974}, "notes_on_the_results": {"cautions": ["In this cell, some interpolated modes away from Γ are imaginary, and are left out."]}}, "dielectric_response": {"method": "Perturbation theory in r²SCAN+rVV10 by our DFT code, on a shifted 2×2×2 mesh, with the ions' part from the harmonic modes at Γ. One soft mode can dominate that part in a cell.", "known_error": "These weren't themselves checked against measurements. In 356 oxide cells both constants were a median 2% above those of a method in VASP, whose static constant erred by about 25% against measured oxides. That one was 1.6 to 1.8 times too high for five of nine films with much La or Zr, and only 0.4 to 0.6 of the four highest measured constants, those of Nb₂O₅, SrTa₂O₆, LaLuO₃ and a bismuth borate.", "electronic_dielectric_constant": 4.64, "static_dielectric_constant": 25.0, "mean_born_charges_e": {"Hf": 5.14, "Lu": 3.8, "O": -2.53, "Ti": 4.91}}, "notes_on_the_results": {"remarks": ["One melt gave no relaxation. The relaxation stalled."]}, "run_times": ["r²SCAN+rVV10 relaxation, perturbation theory with a field and Allen–Feldman sums in our DFT code (98 atoms): 655 s on 16 vCPUs (AMD EPYC)."]}